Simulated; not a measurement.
{"formula": "LaPd2F11", "space_group": "I4/mcm", "property": "large polarons", "method": {"name": "r²SCAN, by Fröhlich's model and Feynman's solution of it, from the band masses, the Born charges and the vibrations at Γ", "program": "dft", "known_error": "In our tests on six simple semiconductors and halides, the electrons' coupling lay within 20% of the value that follows from measurements in five (listed by Devreese, arXiv:cond-mat/0004497) and was half of it in CuCl (whose measured phonon we took from memory), and holes, edges of d or f bands and compounds of Pb, Bi or Po weren't tested."}, "notes": ["Masses are in electron masses, at the polar phonons' energy from each band edge, and α is the Fröhlich coupling. The model leaves out short-range forces, which can trap a carrier whatever its α.", "Here k is in the reciprocal vectors of the cell that is given.", "The remaining notes are on the crystal's structure and ground state.", "In our tests on compounds of Rh, Ir, Pd, Pt or Au with oxygen or a halogen, the gap in r²SCAN was typically 30 to 50% narrower than HSE06's, which may itself be too wide."], "caution": "Some of these results are doubtful; see the notes after them.", "structure": {"cell": {"a": 8.854, "c": 10.562}, "sites": [["La", "4a", 0, 0, 0.25], ["Pd", "8h", 0.1615, 0.6615, 0], ["F", "4d", 0, 0.5, 0], ["F", "8h", 0.3082, 0.8082, 0], ["F", "32m", 0.0589, 0.2257, 0.3708]], "relaxed_in": "r²SCAN", "starting_structure": "a calculated one from the Alexandria database"}, "values": {"electron_frohlich_coupling": null, "electron_polaron_binding_meV": null, "electron_polaron_mass_m_e": null, "hole_frohlich_coupling": null, "hole_polaron_binding_meV": null, "hole_polaron_mass_m_e": null, "mean_longitudinal_polar_phonon_meV": null}, "ground_state": {"method": "r²SCAN", "program": "dft", "energy_above_hull_meV_per_atom": 29, "magnetic_order": "none"}, "notes_on_the_results": {"notes": ["A vibration at Γ is imaginary, at 61i cm⁻¹, so the crystal would distort. That vibration's kinetic energy is 100% F.", "ε∞ is 3.15. What follows is for the undistorted crystal, and leaves out any vibration that stays imaginary with the long wave's own field. By the others, 1/ε∞ − 1/ε₀, as a mean over directions, is 0.186. The longitudinal polar modes that screen most lie between 17 and 79 meV. One mean stands for them only roughly. Of all this, only ε∞ counts as a value.", "Electrons, at the zone-boundary point k = (0, 0, 1): the conductivity mass is 1.5, and α uses ⟨√m⟩² = 1.6. Summed over the polar modes, α is 4.30, and with a mean phonon of 43 meV the length √(ħ/2mω) is 7.5 Å. The polaron is bound by 199 meV, and its mass is 4.7. None of these numbers for the electrons counts as a value, since the crystal would distort, and since in r²SCAN another valley at Γ, or a flat stretch of the band, lies within 0.05 eV of their edge, and the model leaves that out.", "Holes, at Γ: the conductivity mass is 3.6, and α uses ⟨√m⟩² = 4.2. Summed over the polar modes, α is 7.19, and with a mean phonon of 43 meV the length √(ħ/2mω) is 4.6 Å. The polaron is bound by 363 meV, and its mass is 140. With the band's anisotropy, the coupling is taken to add to the polaron's mass as α = 8.26 would in a round band. By direction and band, the masses run from about 2.6 to 15 or more, so one mass stands for them only roughly. The polaron's binding and mass are unsure, since so strongly coupled a carrier may well trap itself and hop, which a large polaron's model doesn't describe. None of these numbers for the holes counts as a value, since the crystal would distort."]}, "run_times": {"this_property": ["r²SCAN DFPT Γ-point phonons, permittivity and Born charges with their ground state (28 atoms, 45 k-points, further k-points of its own for the field's response): 6.5 min on 16 vCPUs (Intel Xeon).", "r²SCAN single point with band energies, 2 runs (28 atoms, 3×3×3 k-mesh, bands at 49 k-points): 17 to 31 s each on 16 vCPUs (Intel Xeon).", "r²SCAN single point with band energies, 2 runs (28 atoms, 3×3×3 k-mesh, bands at 3 k-points): 6 to 7 s each on 4 vCPUs (AMD EPYC).", "Together these used 2.0 vCPU-hours."]}}